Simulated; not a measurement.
{"material": "amorphous SiO₂/largely crystalline HfO₂ with an oxide layer of 75% Dy and 25% Sm", "family": "dipole layers between amorphous silica and largely crystalline hafnia", "design": {"dopant": "Dy", "codopant": "Sm", "share": 25}, "added_cations_1e14_per_cm2": {"Dy": 5.44, "Sm": 1.81}, "method": "Learned potentials made this structure. NEP89 quenched the two films, and PET-MAD relaxed them, and then, with every mass set to 25 u, melted the middle of the stack at 5000 K, held it at 3200 K for 4.5 ps, cooled it to 1400 K in 9 ps and then to 100 K, and relaxed it. r²SCAN in our DFT code at 500 eV (PAW, Γ point, dipole correction) then relaxed it for up to 12 steps, towards 0.12 eV/Å. Atoms tagged 0 stayed where the potentials put them, and those tagged 2 moved as one body. The undoped stacks' and crystalline oxides' values were calculated beforehand in our DFT code, with the same PAW files. A threshold shift is the vacuum step of a blank, which is the same stack with a layer of HfO₂, less this stack's. The learned potential is poor for open 4f shells, so it melted Y in place of Dy, and only the DFT relaxation tells the two apart. There Dy is trivalent, with its 4f electrons held in the core, so their levels are left out of the gap. The learned potential is poor for open 4f shells, so it melted Y in place of Sm, and only the DFT relaxation tells the two apart. There Sm is trivalent, with its 4f electrons held in the core, so their levels are left out of the gap.", "check_against_measurements": "This method missed its check: for six elements, differences between mean shifts were 0.32 V off, where 0.25 was allowed and predicting no change gives 0.44. That supports a large change's direction, and not its size. The other quantities are unchecked. Measured with Dy alone, in other stacks: about −0.25 V from a 1 nm cap, of which an unknown share reached the interface (Van Elshocht et al., Journal of Vacuum Science and Technology B 27, 209, 2009). No measured shift was compared for Sm.", "limits": "There is no silicon channel, gate metal or fixed charge, and the layer was put at the interface by hand. The potentials have no explicit long-range electrostatics. PET-MAD's energies favour large dipoles more than r²SCAN's do, so it probably exaggerates differences between layers. The slab's free faces can set its gap. The melt's height is fixed by an assumed volume for each oxide, which the added thickness mostly repeats.", "note": "This is one small glass. Its step scatters from glass to glass by 0.6 to 1.2 V, depending on the layer, so only the mean of many is a prediction. A state's shares are as our DFT code divides it among the atoms, and another division would give other shares.", "caution": "Some of these results are doubtful; see the notes after them.", "zero_of_the_shifts": "The blank only adds HfO₂ to HfO₂, which should shift nothing, yet its vacuum step lies 0.26 ± 0.05 V from that of the stack with no layer, for an unknown cause. So the zero of these shifts is unsure by about that much, and those from the blank were mostly more negative than the measured ones.", "threshold_shift_of_all_cells_V": {"mean": -0.396, "standard_error": 0.062, "cells": 128, "mean_from_the_stack_with_no_layer": -0.131}, "r2SCAN": {"vacuum_step_hafnia_less_silica_eV": -0.747, "slab_gap_eV": 4.138, "highest_filled_state_shares": {"O": 0.95, "Si": 0.0, "Hf": 0.02, "Dy": 0.02, "Sm": 0.01}, "lowest_empty_state_shares": {"O": 0.49, "Si": 0.05, "Hf": 0.01, "Dy": 0.44, "Sm": 0.01}, "threshold_shift_V": -0.219, "largest_force_left_eV_per_angstrom": 0.061, "dopants": {"Dy": {"effective_coordination_number": 5.02, "oxygen_bond_angstrom": 2.236, "share_of_its_oxygens_on_Si": 0.43, "share_of_its_oxygens_on_Hf": 0.48}, "Sm": {"effective_coordination_number": 4.73, "oxygen_bond_angstrom": 2.33, "share_of_its_oxygens_on_Si": 0.2, "share_of_its_oxygens_on_Hf": 0.5}}, "Si_O_Si_bridges": 43, "oxygens_on_one_Si": 10, "O_O_bonds": 0}, "HSE06_on_that_structure": {"vacuum_step_hafnia_less_silica_eV": -0.822, "slab_gap_eV": 5.114}, "structure_from_the_learned_potentials": {"cell_angstrom": [10.5, 10.5, 29.0], "elements": "O Si Si Si O O O Si O O O O O O O Si O O Si Si O O Si O O Si O O Si O Si O Si O Si O O O Si O O O O O Si Si O O O Si O O O O Si O O Si O O O O O Si O Si O Si Si Si O O O O Hf O O O Hf Hf O Hf O Hf Hf O O Hf O O O O Hf O O O O Hf Hf O O O Hf O O Hf O O O O Hf O Hf Hf O O Hf Hf Hf O O O O O O O O O Hf O O Hf Hf Hf Hf O O O O Hf O O O O O Dy O O Dy O O O Dy O Sm Dy Dy O Dy O Sm O O O", "tags": "00010101100101010011101101110001011110000001000010010101011110101100010112121211111222221212111212222222112122211212121121221211112122121122211111111111111111111111", "positions_angstrom": [[7.743, 0.365, 5.518], [9.655, 6.299, 8.136], [7.18, 1.645, 6.393], [8.4, 6.822, 10.988], [1.966, 5.513, 5.72], [2.994, 3.998, 9.725], [10.245, 7.582, 7.351], [2.123, 9.165, 10.262], [2.162, 0.234, 10.822], [6.762, 8.245, 5.323], [7.498, 1.3, 7.971], [10.04, 0.53, 10.81], [8.402, 5.485, 7.486], [5.312, 9.606, 11.686], [0.429, 5.288, 8.058], [1.35, 2.888, 12.555], [3.124, 0.401, 6.744], [3.268, 7.054, 7.482], [0.255, 7.897, 12.369], [3.851, 5.042, 10.62], [0.356, 2.064, 13.553], [9.973, 4.476, 5.766], [6.051, 5.588, 12.239], [5.205, 7.038, 12.302], [5.882, 6.712, 7.311], [2.043, 5.662, 13.06], [7.564, 8.189, 11.154], [7.187, 10.425, 10.104], [1.796, 0.036, 7.614], [5.55, 1.588, 6.193], [4.544, 6.226, 8.069], [0.826, 8.439, 10.925], [3.195, 3.532, 8.161], [9.149, 6.734, 9.579], [3.029, 4.817, 15.82], [9.51, 0.317, 15.258], [4.477, 4.138, 15.655], [1.057, 1.199, 8.508], [6.973, 10.341, 8.52], [4.412, 6.795, 5.184], [4.245, 4.676, 7.686], [9.366, 8.758, 5.332], [4.045, 2.17, 8.269], [5.065, 4.466, 11.542], [7.913, 9.271, 5.912], [8.308, 4.665, 6.089], [7.144, 5.593, 5.285], [2.264, 9.379, 8.659], [3.15, 5.666, 17.238], [2.872, 6.86, 5.904], [5.365, 10.351, 8.162], [4.562, 6.188, 9.677], [7.734, 9.245, 7.561], [3.394, 8.304, 10.712], [6.051, 6.814, 5.699], [6.529, 5.285, 13.7], [7.751, 3.126, 6.063], [6.939, 9.611, 11.473], [10.317, 9.019, 13.43], [3.43, 9.035, 13.224], [1.345, 7.079, 13.192], [1.903, 3.441, 7.148], [9.55, 6.852, 12.104], [0.908, 4.65, 6.626], [2.853, 5.734, 11.672], [4.292, 8.323, 12.048], [0.64, 10.018, 6.643], [0.274, 8.526, 6.152], [4.538, 0.976, 7.311], [0.858, 1.18, 10.2], [1.712, 7.989, 5.514], [7.43, 10.246, 12.874], [7.317, 5.666, 11.211], [2.301, 5.762, 21.995], [10.0, 2.25, 19.696], [10.274, 2.267, 21.788], [7.95, 7.8, 16.19], [2.302, 9.263, 21.998], [4.675, 2.24, 19.718], [4.943, 5.799, 19.689], [0.812, 9.247, 18.171], [9.975, 5.78, 19.693], [8.888, 7.575, 19.828], [3.768, 9.261, 23.395], [6.432, 0.518, 22.293], [7.547, 2.27, 21.996], [5.02, 5.768, 21.811], [6.432, 7.516, 22.294], [0.979, 3.907, 20.107], [5.063, 0.515, 23.768], [2.896, 5.623, 14.424], [7.878, 4.018, 23.812], [10.025, 9.308, 19.724], [6.202, 4.098, 20.108], [3.666, 4.146, 19.611], [7.545, 9.268, 21.998], [6.199, 9.216, 18.215], [3.768, 2.261, 23.395], [9.024, 2.266, 23.376], [10.317, 7.517, 23.743], [7.876, 0.519, 23.811], [10.273, 5.766, 21.788], [3.767, 5.762, 23.393], [5.019, 9.267, 21.812], [0.929, 7.54, 20.094], [2.188, 0.462, 18.328], [2.62, 7.511, 23.812], [6.914, 0.643, 16.48], [2.62, 4.012, 23.811], [5.063, 7.513, 23.769], [1.188, 0.512, 22.276], [6.073, 2.272, 18.329], [2.028, 7.46, 18.201], [1.188, 4.011, 22.273], [1.804, 0.364, 16.227], [2.619, 0.511, 23.816], [7.495, 3.996, 18.373], [9.024, 5.765, 23.376], [2.068, 3.952, 18.346], [3.426, 2.191, 17.975], [10.318, 4.013, 23.744], [6.162, 7.508, 20.159], [10.315, 0.516, 23.744], [5.063, 4.015, 23.77], [3.642, 7.356, 19.517], [5.02, 2.268, 21.812], [8.764, 9.407, 18.027], [8.888, 0.527, 19.981], [4.776, 9.197, 19.611], [6.071, 5.983, 18.03], [2.302, 2.26, 21.998], [7.544, 7.586, 18.272], [1.187, 7.513, 22.274], [9.024, 9.266, 23.376], [7.423, 0.528, 18.455], [7.547, 5.767, 21.997], [0.893, 5.709, 18.265], [7.0, 3.892, 16.43], [7.878, 7.516, 23.81], [6.432, 4.017, 22.294], [10.273, 9.266, 21.788], [3.408, 9.283, 17.899], [0.954, 0.519, 20.083], [4.73, 0.497, 14.789], [1.81, 3.786, 16.156], [3.961, 0.703, 12.833], [8.642, 2.258, 18.11], [0.826, 2.221, 18.088], [6.1, 5.81, 15.701], [5.184, 7.98, 15.479], [3.639, 0.451, 19.832], [8.596, 5.742, 18.14], [9.538, 0.421, 12.972], [6.134, 0.49, 20.135], [6.716, 9.478, 15.22], [0.4, 1.922, 15.84], [3.312, 9.079, 15.552], [1.045, 2.607, 10.967], [5.424, 2.25, 16.235], [1.019, 4.432, 12.93], [10.138, 8.945, 16.122], [8.953, 4.001, 19.936], [1.614, 7.851, 16.224], [2.858, 2.471, 12.911]]}, "structure_after_r2SCAN": {"cell_angstrom": [10.5, 10.5, 29.0], "elements": "O Si Si Si O O O Si O O O O O O O Si O O Si Si O O Si O O Si O O Si O Si O Si O Si O O O Si O O O O O Si Si O O O Si O O O O Si O O Si O O O O O Si O Si O Si Si Si O O O O Hf O O O Hf Hf O Hf O Hf Hf O O Hf O O O O Hf O O O O Hf Hf O O O Hf O O Hf O O O O Hf O Hf Hf O O Hf Hf Hf O O O O O O O O O Hf O O Hf Hf Hf Hf O O O O Hf O O O O O Dy O O Dy O O O Dy O Sm Dy Dy O Dy O Sm O O O", "tags": "00010101100101010011101101110001011110000001000010010101011110101100010112121211111222221212111212222222112122211212121121221211112122121122211111111111111111111111", "positions_angstrom": [[7.743, 0.365, 5.518], [9.655, 6.299, 8.136], [7.18, 1.645, 6.393], [8.482, 6.787, 10.964], [1.966, 5.513, 5.72], [2.99, 4.005, 9.717], [10.245, 7.582, 7.351], [2.205, 9.132, 10.26], [2.192, 0.189, 10.821], [6.762, 8.245, 5.323], [7.498, 1.3, 7.971], [10.094, 0.448, 10.773], [8.402, 5.485, 7.486], [5.502, 9.54, 11.726], [0.429, 5.288, 8.058], [1.578, 2.801, 12.506], [3.124, 0.401, 6.744], [3.268, 7.054, 7.482], [0.333, 7.697, 12.332], [3.869, 5.041, 10.601], [0.709, 1.893, 13.538], [9.973, 4.476, 5.766], [6.147, 5.55, 12.107], [5.292, 6.979, 12.233], [5.882, 6.712, 7.311], [2.187, 5.593, 13.072], [7.804, 8.191, 11.396], [7.274, 10.329, 10.073], [1.796, 0.036, 7.614], [5.55, 1.588, 6.193], [4.544, 6.226, 8.069], [0.995, 8.288, 10.952], [3.195, 3.532, 8.161], [9.159, 6.865, 9.524], [3.499, 4.654, 15.636], [9.892, 0.145, 15.185], [4.945, 4.013, 15.375], [1.057, 1.199, 8.508], [6.973, 10.341, 8.52], [4.412, 6.795, 5.184], [4.245, 4.676, 7.686], [9.366, 8.758, 5.332], [4.045, 2.17, 8.269], [5.1, 4.449, 11.481], [7.913, 9.271, 5.912], [8.308, 4.665, 6.089], [7.144, 5.593, 5.285], [2.264, 9.379, 8.659], [3.692, 5.455, 17.084], [2.872, 6.86, 5.904], [5.365, 10.351, 8.162], [4.573, 6.191, 9.664], [7.734, 9.245, 7.561], [3.567, 8.369, 10.626], [6.051, 6.814, 5.699], [6.825, 5.219, 13.476], [7.751, 3.126, 6.063], [7.119, 9.619, 11.499], [10.258, 8.826, 13.311], [3.542, 8.992, 13.148], [1.37, 6.948, 13.304], [1.903, 3.441, 7.148], [9.709, 6.581, 11.982], [0.908, 4.65, 6.626], [2.88, 5.784, 11.627], [4.424, 8.288, 11.982], [0.64, 10.018, 6.643], [0.274, 8.526, 6.152], [4.538, 0.976, 7.311], [0.901, 1.135, 10.193], [1.712, 7.989, 5.514], [7.606, 10.406, 12.811], [7.317, 5.697, 10.971], [2.851, 5.559, 21.786], [10.532, 2.055, 19.496], [10.824, 2.064, 21.58], [8.315, 7.474, 16.018], [2.852, 9.06, 21.789], [5.228, 2.039, 19.525], [5.466, 5.582, 19.503], [1.332, 9.042, 18.006], [10.506, 5.566, 19.497], [9.422, 7.366, 19.65], [4.317, 9.058, 23.186], [6.982, 0.315, 22.084], [8.097, 2.066, 21.787], [5.569, 5.564, 21.602], [6.982, 7.313, 22.085], [1.508, 3.723, 19.914], [5.612, 0.312, 23.559], [3.206, 5.531, 14.306], [8.428, 3.815, 23.603], [10.533, 9.102, 19.528], [6.744, 3.909, 19.911], [4.206, 3.933, 19.424], [8.094, 9.065, 21.79], [6.699, 9.022, 17.97], [4.317, 2.058, 23.186], [9.574, 2.063, 23.167], [10.866, 7.314, 23.534], [8.426, 0.316, 23.602], [10.822, 5.562, 21.579], [4.316, 5.558, 23.184], [5.569, 9.064, 21.603], [1.462, 7.328, 19.898], [2.696, 0.264, 18.156], [3.169, 7.308, 23.603], [7.339, 0.523, 16.293], [3.169, 3.808, 23.602], [5.612, 7.31, 23.56], [1.737, 0.308, 22.067], [6.642, 2.1, 18.158], [2.56, 7.256, 18.047], [1.737, 3.808, 22.065], [2.2, 0.174, 16.078], [3.169, 0.308, 23.607], [8.024, 3.804, 18.142], [9.574, 5.562, 23.167], [2.612, 3.765, 18.163], [4.003, 1.986, 17.757], [10.868, 3.81, 23.535], [6.707, 7.314, 19.939], [10.865, 0.313, 23.535], [5.612, 3.812, 23.561], [4.192, 7.159, 19.328], [5.57, 2.065, 21.604], [9.249, 9.164, 17.819], [9.412, 0.341, 19.739], [5.31, 9.01, 19.404], [6.597, 5.748, 17.857], [2.852, 2.057, 21.789], [8.037, 7.358, 18.126], [1.736, 7.309, 22.065], [9.573, 9.063, 23.167], [7.944, 0.34, 18.217], [8.096, 5.564, 21.788], [1.418, 5.502, 18.073], [7.47, 3.722, 16.227], [8.427, 7.313, 23.601], [6.982, 3.814, 22.085], [10.822, 9.063, 21.58], [3.918, 9.094, 17.733], [1.48, 0.313, 19.892], [5.038, 0.385, 14.72], [2.315, 3.591, 16.003], [4.19, 0.65, 12.837], [9.243, 2.062, 17.811], [1.407, 2.03, 17.952], [6.597, 5.692, 15.53], [5.565, 7.776, 15.262], [4.171, 0.266, 19.642], [9.137, 5.549, 17.946], [9.758, 0.365, 12.951], [6.673, 0.277, 19.909], [7.164, 9.278, 15.066], [0.743, 1.743, 15.804], [3.75, 8.929, 15.436], [1.093, 2.557, 10.958], [5.827, 2.116, 16.093], [1.222, 4.319, 12.96], [10.599, 8.665, 15.894], [9.474, 3.78, 19.718], [2.144, 7.62, 16.088], [3.127, 2.447, 12.695]]}, "notes_on_the_results": {"known_limit": "Where our DFT code holds a lanthanide's 4f shell in the core, it uses pslibrary's PAW files with an added f projector. That projector was set by agreement with VASP, so a repeat in VASP isn't wholly independent. "}, "run_times": ["melt and quench of 2 cells with the learned potential PET-MAD, 64 runs (164 atoms): 2,102 to 5,793 s each on 4 vCPUs (AMD EPYC, Intel Xeon).", "r²SCAN relaxation in our DFT code, 128 runs (164 atoms): 162 to 1,256 s each on 16 vCPUs (AMD EPYC, Intel Xeon).", "HSE06 single point in our DFT code, 4 runs (164 atoms): 432 to 1,277 s each on 16 vCPUs (AMD EPYC, Intel Xeon)."]}